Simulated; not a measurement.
{"property": "core-level binding energies and their shifts (XPS)", "surface": "hydroxylated hexagonal La₂O₃(0001), with 10.0 OH per nm²", "species": "HfCl4 (hafnium tetrachloride), adsorbed whole. Its Hf is bonded to 2 O of the surface; 1 of its Cl is bonded to 1 La of the surface; 1 of its Cl is bonded to 2 La of the surface. It accepts 1 hydrogen bond. Within the slab 2 La–O and 1 O–H bonds opened and 1 O–H bond formed.", "structure_from": "r²SCAN+rVV10 in our DFT code relaxed it, after a search with a learned potential. It's the lowest structure found in which the adsorbate stays whole, and its reactions, which may lead lower, weren't searched for. In that functional it lies at -3.93 eV from the clean slab and the free adsorbate.", "series": ["Core levels after adsorption of compounds of Hf on hydroxylated hexagonal La₂O₃(0001), with 10.0 OH per nm², changing the ligands", "Core levels after adsorption of the compounds MCl4 on hydroxylated hexagonal La₂O₃(0001), with 10.0 OH per nm², changing the central atom M", "Core levels after adsorption of HfCl4 on hydroxylated crystalline oxides, changing the oxide", "Core levels after adsorption of HfCl4 on hexagonal La₂O₃(0001), changing how the surface is ended"], "slab": "The slab was cut from the bulk crystal, with 2 layers of five planes, of which the lowest is held. Water was split on it, at places that were sought with the learned potential PET-MAD and ranked in r²SCAN+rVV10. Its top layer is an oxyhydroxide, with one OH in twelve buried. Its back is bare and relaxed. Here its cell has 60 O, 36 La, 12 H, Hf and 4 Cl in all, on 1.20 nm², which makes 0.83 of the added species per nm². The ending has many forms. This is the lowest that a search found in this cell, and an adsorbate may bring about a lower one. The clean face is metastable, as a rearranged form of a slab of 108 atoms lies about 0.2 eV lower in r²SCAN+rVV10.", "definition": "A binding energy is the energy that takes one electron out of that atom's core shell, with the other electrons relaxed and the nuclei held, as in the main line of an X-ray photoelectron spectrum (XPS). It counts from the clean face's vacuum level, with the substrate's own lines held where they are on the clean face, as spectra are aligned in practice. A measured spectrum counts from the sample's Fermi level, and so lies several eV lower, so it's the distances between the lines here, the substrate's included, that compare with one. A shift is this line less the other, so that a positive one is a higher binding energy. Its initial-state part is the change in the depth of the shell's Kohn–Sham level without a hole, and its final-state part is the rest, which is negative where the hole is better screened. Satellites, multiplets and vibrations are left out.", "method": "Plane-wave PAW DFT in VASP 6.6.1, in r²SCAN, HSE06 and PBEsol, all on that one structure, with a cutoff of 450 eV, real-space projectors, Gaussian smearing of 0.05 eV, the Γ point, and the Coulomb kernel cut off across the vacuum. The PAW files are O, La, H, Hf_sv_GW and Cl_GW. Each energy is the difference of two self-consistent total energies, with and without the hole (ΔSCF). The hole is spherical and has no spin, and the rest of the core is frozen. The runs have no spin. The electron leaves the slab. Our own classical correction turns the thin slab, with a hole in every cell, into a thick solid with one hole. It treats the hole as a charge in a layered dielectric (after Komsa and Pasquarello, Phys. Rev. Lett. 110, 095505, 2013), whose permittivity is the slab's own answer to a field in r²SCAN. With a hole the bands' fillings are held, with few or no empty bands, so VASP's warnings of too few bands and of their order are expected. The energy is minimised until a step gains under 3 meV, or for at most 16 steps (twice, if those still gain over 30), in PBEsol from the ground state's orbitals, and then in each other functional from the last one's. That aims at the state which grows out of the ground state, though where the hole pulls an empty level down, electrons can drift into it. Charges are Bader's, from critic2, and count the hole's own. They're only a rough guide to a shift, since a hole makes its atom's basin swell, and the border between two atoms of one element moves easily. So a species' gain of Bader electrons overstates what the hole draws from the slab, most of all where its atom is bonded to the surface. A bond here is a distance within about 0.4 Å of the sum of two covalent radii.", "scale": "The calculation gives only differences, so each functional is made to match one measured line of each element, which no shift depends on: Hf 4f7/2 at 14.2 eV from the Fermi level in hafnium (as given by the X-Ray Data Booklet), with HSE06 made to match r²SCAN on HfCl4 gas instead; Cl 2p3/2 at 207.39 eV in HCl gas (as given by Beach, 1985); O 1s at 539.9 eV in H2O gas (as given by Ozaki et al., 2016). ", "known_errors": "Our lab check was on OH, water and small molecules on oxides, half of them on TiO₂. r²SCAN missed 14 measured shifts between two lines of one element in one sample by 0.30 eV on average, or 11% of their mean size (HSE06 by 0.31 eV and PBEsol by 0.29 eV), and by 1.1 at most, and had the right sign in 14 of the 14 of 0.2 eV or more. It missed 4 distances between lines of unlike elements by 0.34 eV on average, or 0.16% (HSE06 by 0.26 eV and PBEsol by 0.53 eV), and by 0.5 at most. That met our own marks. It had no case like this one, with such a species on this sort of substrate, so these values' errors may be larger. A transition metal's own line in a compound is less sure: r²SCAN missed 6 measured shifts of Ti, Cr, Fe and Co between gases by 0.45 eV on average, or 18% (HSE06 by 0.30 eV). The scale of Hf is set in a metallic crystal, and carries over to other materials less well. On such scales r²SCAN's binding energies of gases were off from measurements by -0.1 to +0.1 eV for Sn, -1.2 to -0.3 eV for Ti, -1.1 to -0.3 eV for Cr, +0.3 to +0.4 eV for Fe and +0.2 to +0.9 eV for Co (at most 0.3%), and no other element was tested. A distance between such a line and another element's has that error too, and shifts between like compounds should be surer. On the molecules by which we chose the PAW files, r²SCAN's shifts differed on average from those of all-electron PySCF, whose whole core relaxes, by 0.04 eV for Hf (2%; 3 molecules; 0.25 eV in the final-state part alone), 0.09 eV for Cl (3%; 7 molecules; 0.03 eV in the final-state part alone) and 0.03 eV for O (2%; 8 molecules; 0.05 eV in the final-state part alone). In tests on a few insulators and semiconductors, a line moved by 0.03 eV on average and 0.16 at most with the holes twice as far apart, at the same coverage (21 holes, in PBEsol); by 0.03 eV on average and 0.10 at most with a thicker slab (9 holes, in PBEsol); by 0.01 eV on average and 0.08 at most with a finer k-mesh (15 holes, in PBEsol); by 0.03 eV on average and 0.13 at most with a cutoff of 600 eV and exact projectors (9 holes, in r²SCAN). Between our thin slabs of one compound, the distance of the substrate's own lines from each other varies by up to about 0.4 eV (0.7 in SrTiO₃). No shift of a surface species from a free molecule was checked against measurements, and such a one also has the error of the face's vacuum level. The lines are for this coverage, and include the field of the species in the other cells. In three PBEsol tests outside metals, a quarter of the coverage moved a line by 0.14 to 0.37 eV, or 14 to 27% of the species' change to the vacuum level. A line also depends on its structure: bonds 0.02 Å shorter moved one molecule's Hf 4f by 0.22 eV.", "not_calculated": "La's line, which charge transfer splits in two.", "substrate": {"about": "Its own lines are of a hole on one atom near the clean slab's middle, which is only 6 Å under its outermost atoms, moved by their initial-state shifts to the mean of that element's atoms there.", "doubt": "The energy of the hole in O was slow to settle, so such a line, and the shifts from it, are less sure.", "binding_energy_eV": {"O 1s": {"r²SCAN": 532.08, "HSE06": 532.0, "PBEsol": 532.34}}, "standard_deviation_of_those_atoms'_levels_in_r²SCAN_eV": {"O": 0.11}, "electronic_permittivity_in_the_slab's_middle_in_r²SCAN": 4.2, "change_of_the_vacuum_level_from_the_clean_face's_in_r²SCAN_eV": 2.07}, "lines": [{"line": "Hf 4f7/2", "atom": "Hf1", "which_is": "Hf in HfCl4, bonded to 4 Cl, and to 2 O of the surface", "atoms_like_it_with_itself": 1, "bond_lengths_ang": {"Cl": [2.43, 2.45, 2.5, 2.56], "surface O": [1.97, 2.15]}, "height_over_the_clean_face's_outermost_heavy_atom_ang": 1.1, "doubt": "Its energy was slow to settle, as La₂O₃'s is without a hole too, and so is a little less sure.", "binding_energy_eV": {"r²SCAN": 20.34, "HSE06": 20.37, "PBEsol": 19.94}, "shifts": [{"from": "free HfCl4's Hf bonded to 4 Cl", "eV": {"r²SCAN": -3.93, "HSE06": -3.89, "PBEsol": -3.95}, "initial-state_part_in_r²SCAN_eV": -2.77, "final-state_part_in_r²SCAN_eV": -1.16}], "in_r²SCAN": {"bader_charge_without_and_with_the_hole_e": [2.48, 2.53], "species'_gain_of_bader_electrons_with_the_hole": 0.39, "correction_for_the_hole's_images_already_included_eV": 3.26}}, {"line": "Cl 2p3/2", "atom": "Cl2", "which_is": "Cl in HfCl4, bonded to Hf, and to 2 La of the surface", "atoms_like_it_with_itself": 1, "bond_lengths_ang": {"Hf": [2.56], "surface La": [3.22, 3.47]}, "height_over_the_clean_face's_outermost_heavy_atom_ang": 0.8, "doubt": "Its energy was slow to settle, as La₂O₃'s is without a hole too, and so is a little less sure.", "binding_energy_eV": {"r²SCAN": 202.19, "HSE06": 202.18, "PBEsol": 202.17}, "shifts": [{"from": "free HfCl4's Cl bonded to Hf", "eV": {"r²SCAN": -3.94, "HSE06": -3.97, "PBEsol": -3.97}, "initial-state_part_in_r²SCAN_eV": -2.71, "final-state_part_in_r²SCAN_eV": -1.23}], "in_r²SCAN": {"bader_charge_without_and_with_the_hole_e": [-0.74, 0.0], "species'_gain_of_bader_electrons_with_the_hole": 0.16, "correction_for_the_hole's_images_already_included_eV": 3.19}}, {"line": "Cl 2p3/2", "atom": "Cl3", "which_is": "Cl in HfCl4, bonded to Hf, and to La of the surface", "atoms_like_it_with_itself": 1, "bond_lengths_ang": {"Hf": [2.5], "surface La": [3.13]}, "height_over_the_clean_face's_outermost_heavy_atom_ang": 1.2, "doubt": "Its energy was slow to settle, as La₂O₃'s is without a hole too, and so is a little less sure.", "binding_energy_eV": {"r²SCAN": 202.44, "HSE06": 202.46, "PBEsol": 202.4}, "shifts": [{"from": "free HfCl4's Cl bonded to Hf", "eV": {"r²SCAN": -3.68, "HSE06": -3.69, "PBEsol": -3.74}, "initial-state_part_in_r²SCAN_eV": -2.55, "final-state_part_in_r²SCAN_eV": -1.13}], "in_r²SCAN": {"bader_charge_without_and_with_the_hole_e": [-0.72, 0.03], "species'_gain_of_bader_electrons_with_the_hole": 0.15, "correction_for_the_hole's_images_already_included_eV": 3.23}}, {"line": "Cl 2p3/2", "atom": "Cl4", "which_is": "Cl in HfCl4, bonded to Hf", "atoms_like_it_with_itself": 1, "bond_lengths_ang": {"Hf": [2.45]}, "height_over_the_clean_face's_outermost_heavy_atom_ang": 3.0, "doubt": "Its energy was slow to settle, as La₂O₃'s is without a hole too, and so is a little less sure.", "binding_energy_eV": {"r²SCAN": 201.62, "HSE06": 201.63, "PBEsol": 201.64}, "shifts": [{"from": "free HfCl4's Cl bonded to Hf", "eV": {"r²SCAN": -4.51, "HSE06": -4.52, "PBEsol": -4.5}, "initial-state_part_in_r²SCAN_eV": -3.53, "final-state_part_in_r²SCAN_eV": -0.98}], "in_r²SCAN": {"bader_charge_without_and_with_the_hole_e": [-0.7, 0.06], "species'_gain_of_bader_electrons_with_the_hole": 0.2, "correction_for_the_hole's_images_already_included_eV": 3.47}}, {"line": "Cl 2p3/2", "atom": "Cl5", "which_is": "Cl in HfCl4, bonded to Hf", "atoms_like_it_with_itself": 1, "bond_lengths_ang": {"Hf": [2.43]}, "hydrogen_bonds": ["accepted from O, 2.18 Å from the H"], "height_over_the_clean_face's_outermost_heavy_atom_ang": 2.4, "doubt": "Its energy was slow to settle, as La₂O₃'s is without a hole too, and so is a little less sure.", "binding_energy_eV": {"r²SCAN": 202.32, "HSE06": 202.33, "PBEsol": 202.31}, "shifts": [{"from": "free HfCl4's Cl bonded to Hf", "eV": {"r²SCAN": -3.8, "HSE06": -3.81, "PBEsol": -3.83}, "initial-state_part_in_r²SCAN_eV": -2.79, "final-state_part_in_r²SCAN_eV": -1.01}], "in_r²SCAN": {"bader_charge_without_and_with_the_hole_e": [-0.69, 0.06], "species'_gain_of_bader_electrons_with_the_hole": 0.2, "correction_for_the_hole's_images_already_included_eV": 3.39}}, {"line": "O 1s", "atom": "O6", "which_is": "surface O bonded to 3 La, and to Hf of the species", "atoms_like_it_with_itself": 1, "bond_lengths_ang": {"La": [2.52, 2.58, 2.69], "species Hf": [1.97]}, "height_over_the_clean_face's_outermost_heavy_atom_ang": -0.7, "doubt": "Its energy was slow to settle, as La₂O₃'s is without a hole too, and so is a little less sure.", "binding_energy_eV": {"r²SCAN": 533.17, "HSE06": 533.15, "PBEsol": 533.29}, "shifts": [{"from": "the substrate's own line", "eV": {"r²SCAN": 1.09, "HSE06": 1.14, "PBEsol": 0.95}, "initial-state_part_in_r²SCAN_eV": 0.81, "final-state_part_in_r²SCAN_eV": 0.28}], "in_r²SCAN": {"bader_charge_without_and_with_the_hole_e": [-1.32, -0.81], "correction_for_the_hole's_images_already_included_eV": 3.09}}, {"line": "O 1s", "atom": "O7", "which_is": "surface O bonded to 2 H and 2 La", "atoms_like_it_with_itself": 1, "bond_lengths_ang": {"H": [0.97, 1.03], "La": [2.55, 2.8]}, "hydrogen_bonds": ["donated to O, 1.50 Å from the H", "donated to Cl, 2.18 Å from the H"], "height_over_the_clean_face's_outermost_heavy_atom_ang": 0.2, "doubt": "Its energy was slow to settle, as La₂O₃'s is without a hole too, and so is a little less sure.", "binding_energy_eV": {"r²SCAN": 536.11, "HSE06": 536.09, "PBEsol": 535.98}, "shifts": [{"from": "the substrate's own line", "eV": {"r²SCAN": 4.02, "HSE06": 4.08, "PBEsol": 3.64}, "initial-state_part_in_r²SCAN_eV": 2.19, "final-state_part_in_r²SCAN_eV": 1.83}], "in_r²SCAN": {"bader_charge_without_and_with_the_hole_e": [-1.38, -0.86], "correction_for_the_hole's_images_already_included_eV": 3.11}}, {"line": "O 1s", "atom": "O8", "which_is": "surface O bonded to H and 2 La, and to Hf of the species", "atoms_like_it_with_itself": 1, "bond_lengths_ang": {"H": [0.97], "La": [2.53, 2.68], "species Hf": [2.15]}, "height_over_the_clean_face's_outermost_heavy_atom_ang": 0.1, "doubt": "Its energy was slow to settle, as La₂O₃'s is without a hole too, and so is a little less sure.", "binding_energy_eV": {"r²SCAN": 535.12, "HSE06": 535.11, "PBEsol": 535.07}, "shifts": [{"from": "the substrate's own line", "eV": {"r²SCAN": 3.04, "HSE06": 3.11, "PBEsol": 2.74}, "initial-state_part_in_r²SCAN_eV": 1.76, "final-state_part_in_r²SCAN_eV": 1.28}], "in_r²SCAN": {"bader_charge_without_and_with_the_hole_e": [-1.36, -0.85], "correction_for_the_hole's_images_already_included_eV": 3.15}}], "agreement_of_the_functionals": {"shifts_whose_sign_they_agree_on": 8, "shifts_whose_sign_they_disagree_on": 0, "their_mean_span": "0.15 eV, or 4% of the shifts' mean size"}, "clean_face's_top_atoms'_binding_energies_in_r²SCAN_eV": ["O bonded to H and 2 La, 0.0 Å deep: 534.17", "O bonded to H and 3 La, 0.3 Å deep: 534.66", "O bonded to 4 La, 2.4 Å deep: 532.16", "O bonded to 6 La, 3.3 Å deep: 531.82", "O bonded to 5 La, 3.2 Å deep: 531.90"], "structure": {"about": "In Å, with z along the outward normal. The atoms with lines are numbered, and the rest of the species and the slab's nearest atoms follow.", "cell_ang": [[11.786, 0.0, 0.0], [-5.893, 10.207, 0.0], [0.0, 0.0, 25.0]], "atoms": ["Hf1 0.00 0.00 0.00", "Cl2 -2.05 1.50 -0.34", "Cl3 2.04 -1.44 0.03", "Cl4 0.64 1.46 1.86", "Cl5 -1.33 -1.57 1.30", "O6 -0.39 -0.58 -1.84", "O7 -1.12 -3.62 -0.92", "O8 1.24 1.41 -1.04", "H -0.81 -3.08 -0.17", "H 1.43 2.10 -0.38", "H -2.15 -3.64 -0.81", "O -3.59 -3.37 -1.13", "La 1.57 -1.60 -3.06", "La -0.29 1.84 -3.00", "La -0.33 -5.16 -2.79", "H 1.67 -3.72 -1.07", "H -0.60 3.58 -0.70", "La -2.26 -2.01 -2.90", "La 3.42 1.78 -2.54", "H 3.47 4.28 -0.51", "H -3.83 -0.46 -0.99", "O 3.41 3.98 -1.42", "O 1.67 -3.78 -2.03", "H -3.99 -2.91 -0.39", "O -2.36 -4.29 -3.62", "O -0.42 3.89 -1.60", "O 1.03 0.41 -4.40", "O 1.79 3.06 -3.62", "H 1.60 -6.45 -0.49", "O -0.18 -2.61 -4.33", "O -2.31 -0.09 -4.43", "O -4.00 -0.58 -1.93"]}, "run_times": ["the ground state of a slab in VASP, in PBEsol and then r²SCAN and then HSE06, with its answer to a field (113 atoms): 5,438 s on 16 vCPUs (Intel Xeon).", "a core hole of a slab in VASP, in PBEsol and then r²SCAN and then HSE06, 8 runs (113 atoms): 2,059 to 3,036 s each on 16 vCPUs (AMD EPYC, Intel Xeon)."]}